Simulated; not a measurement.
{"formula": "Au2Al", "space_group": "Pnnm", "property": "orbital make-up of the electronic states", "method": {"name": "r²SCAN, with Löwdin's projections of the states", "program": "our DFT code", "known_error": "In our tests on 61 crystals, our DFT code and VASP agreed within 0.05 eV on a centre and 1 point on a share nine times in ten, but another choice of orbitals often changes a share by 10 to 60% of itself, and typically moves a centre by 0.1 eV, or by 0.3 for an early metal's d and 0.7 for a metal's p."}, "notes": ["Our DFT code projects the states on free atoms' orbitals, made orthogonal by Löwdin's method, and our own script averages over energy, so counts and shares are approximate.", "A shell's centre is the mean energy of the middle 80% of its filled states, over all its element's atoms, and its marks are the means around their 10% and 90% points. Its count includes its share of the bonds, so a formally empty shell has one too.", "Energies are from the Fermi level, and states are counted down to −12 eV, or −17 for Al 3p. A shell may have gaps between its marks, so its centre is a mean and needn't be a level. Weight in a distant band can pull a mark far out, and the centre too.", "Densities of states are of both spins, and are converged to about 5%, except beside narrow peaks and in dips. Those at the Fermi level are averaged over about 0.1 eV, so beside a steep edge they take in its tail.", "These states are calculated without spin–orbit coupling, which would split Au 5d."], "caution": "Some of these results are doubtful; see the notes after them.", "values": {"filled_shells": {"Au 5d": {"electrons_per_atom": 9.6, "centre_eV": -5.31, "lower_mark_eV": -7.1, "upper_mark_eV": -3.4}, "Al 3p": {"electrons_per_atom": 2.4, "centre_eV": -4.77, "lower_mark_eV": -8.6, "upper_mark_eV": -0.9}}, "states_at_the_fermi_level_per_eV_per_atom": 0.24, "mean_states_per_eV_per_atom_in_ranges_from_the_fermi_level": {"−1.5 to 0 eV": 0.28, "−0.3 to 0 eV": 0.25, "0 to 0.3 eV": 0.21, "0 to 1.5 eV": 0.2}, "shares_at_the_fermi_level_percent": {"Al 3p": 36, "Au 5d": 16, "the rest": 47}, "states_at_the_fermi_level_per_eV_per_atom_of_its_element": {"Au 5d": 0.06, "Al 3p": 0.27}}, "structure": {"cell": {"a": 8.924, "b": 17.114, "c": 3.225}, "sites": [["Au", "4g", 0.3264, 0.4046, 0], ["Au", "4g", 0.3306, 0.7871, 0], ["Au", "4g", 0.3446, 0.0143, 0], ["Au", "4g", 0.3615, 0.1863, 0], ["Au", "4g", 0.3652, 0.6068, 0], ["Al", "2a", 0, 0, 0], ["Al", "4g", 0.0218, 0.7981, 0], ["Al", "4g", 0.0296, 0.4015, 0]], "relaxed_in": "r²SCAN", "starting_structure": "a calculated one from the Materials Project"}, "ground_state": {"method": "r²SCAN", "program": "our DFT code", "energy_above_hull_meV_per_atom": 9, "magnetic_order": "none"}, "notes_on_the_results": {"notes": ["Within 1.5 eV of the Fermi level the density of states, per eV and atom and averaged over about 0.1 eV, is highest (0.34) at +1.35 eV. Within 1.5 eV of the Fermi level it is lowest (0.13) at +0.90 eV.", "The rest of the states lies in shells that aren't named, such as most elements' outer s, or in no orbital, as between the atoms. At the Fermi level it is so large that the named shells are a poor description. Most metals' empty p shells aren't projected on, so their neighbours' counts and shares take in part of that weight.", "The remaining notes are on the crystal's structure and ground state.", "Another structure of this formula, one built by analogy in space group Cmc2_1, lies 5 meV per atom below the crystal."]}, "run_times": {"this_property": ["Our DFT code, r²SCAN single point with density of states (30 atoms, 132 k-points, 640-point k-mesh for the density of states): 2.0 min on 16 vCPUs (AMD EPYC)."]}}